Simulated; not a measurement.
{"formula": "Ga4SnS7", "space_group": "Pc", "property": "electric field gradients and quadrupole couplings", "method": {"name": "r²SCAN", "program": "dft", "known_error": "In our tests on 74 crystals, 83 quadrupole couplings of various elements lay typically 10% from the measured ones, and within 25% four times in five, though small ones can be far off."}, "notes": ["The gradients are for atoms at rest. Vzz is the tensor's principal value of largest size. A coupling is the size of eQVzz/h, for the isotope's tabulated quadrupole moment Q (Stone, IAEA, INDC(NDS)-0833, 2021). A site's number counts its element's sites in the structure's order.", "Spin–orbit coupling is left out, which can move the gradients at and beside Sn. In our tests it moved some heavy elements' by next to nothing, and Bi's in Bi₂Se₃ by over half.", "The remaining notes are on the crystal's structure and ground state.", "The gap in r²SCAN is typically 20 to 30% too narrow, by our tests."], "caution": "Some of these results are doubtful; see the notes after them.", "structure": {"cell": {"a": 7.31, "b": 6.42, "c": 12.515, "beta": 106.36}, "sites": [["Ga", "2a", 0, 0.0605, 0], ["Ga", "2a", 0.2491, 0.4251, 0.508], ["Ga", "2a", 0.3703, 0.2469, 0.2424], ["Ga", "2a", 0.5044, 0.0726, 0.0022], ["Sn", "2a", 0.8489, 0.3677, 0.1984], ["S", "2a", 0.0916, 0.0642, 0.1915], ["S", "2a", 0.2163, 0.2435, 0.9294], ["S", "2a", 0.3629, 0.4198, 0.6924], ["S", "2a", 0.4771, 0.2628, 0.4367], ["S", "2a", 0.6029, 0.0608, 0.1935], ["S", "2a", 0.7325, 0.2586, 0.9565], ["S", "2a", 0.9626, 0.2702, 0.4358]], "relaxed_in": "r²SCAN", "starting_structure": "a measured one from the Crystallography Open Database"}, "values": {"sites": {"Ga1": {"Vzz_1e21_V_per_m2": -3.42, "asymmetry": 0.85, "Vzz_axis": "at 26° to its shortest bond (to S)", "isotope": "69Ga", "quadrupole_coupling_size_MHz": 14.2, "highest_NQR_line_MHz": 7.88}, "Ga2": {"Vzz_1e21_V_per_m2": -6.28, "asymmetry": 0.52, "Vzz_axis": "at 22° to its shortest bond (to S)", "isotope": "69Ga", "quadrupole_coupling_size_MHz": 26.0, "highest_NQR_line_MHz": 13.5}, "Ga3": {"Vzz_1e21_V_per_m2": -4.68, "asymmetry": 0.97, "Vzz_axis": "towards a neighbouring S", "isotope": "69Ga", "quadrupole_coupling_size_MHz": 19.3, "highest_NQR_line_MHz": 11.1}, "Ga4": {"Vzz_1e21_V_per_m2": -2.64, "asymmetry": 0.97, "Vzz_axis": "towards a neighbouring S", "isotope": "69Ga", "quadrupole_coupling_size_MHz": 10.9, "highest_NQR_line_MHz": 6.26}, "Sn": {"Vzz_1e21_V_per_m2": -15.0, "asymmetry": 0.52}, "S1": {"Vzz_1e21_V_per_m2": -6.42, "asymmetry": 0.68, "isotope": "33S", "quadrupole_coupling_size_MHz": 10.8, "highest_NQR_line_MHz": 5.78}, "S2": {"Vzz_1e21_V_per_m2": -9.11, "asymmetry": 0.09, "isotope": "33S", "quadrupole_coupling_size_MHz": 15.3, "highest_NQR_line_MHz": 7.66}, "S3": {"Vzz_1e21_V_per_m2": -12.0, "asymmetry": 0.74, "isotope": "33S", "quadrupole_coupling_size_MHz": 20.1, "highest_NQR_line_MHz": 10.9}, "S4": {"Vzz_1e21_V_per_m2": -9.85, "asymmetry": 0.1, "isotope": "33S", "quadrupole_coupling_size_MHz": 16.5, "highest_NQR_line_MHz": 8.28}, "S5": {"Vzz_1e21_V_per_m2": -6.16, "asymmetry": 0.55, "isotope": "33S", "quadrupole_coupling_size_MHz": 10.3, "highest_NQR_line_MHz": 5.43}, "S6": {"Vzz_1e21_V_per_m2": 8.53, "asymmetry": 0.83, "isotope": "33S", "quadrupole_coupling_size_MHz": 14.3, "highest_NQR_line_MHz": 7.94}, "S7": {"Vzz_1e21_V_per_m2": -11.7, "asymmetry": 0.48, "isotope": "33S", "quadrupole_coupling_size_MHz": 19.7, "highest_NQR_line_MHz": 10.2}}}, "ground_state": {"method": "r²SCAN", "program": "dft", "energy_above_hull_meV_per_atom": 0, "magnetic_order": "none"}, "notes_on_the_results": {"notes": ["By Löwdin's projections, Ga1's p orbital along the axis of Vzz holds 0.58 electrons, and the two across it 0.54 each on average; Ga2's p orbital along the axis of Vzz holds 0.60 electrons, and the two across it 0.54 each on average; Ga3's p orbital along the axis of Vzz holds 0.58 electrons, and the two across it 0.55 each on average. These counts move charge from anions to cations, so they compare only between sites with like neighbours, and to about 0.03 electron. In our tests an imbalance of under 0.2 electron followed the gradient poorly.", "Where the asymmetry is near 1, Vzz's sign and axis say little."]}, "run_times": {"this_property": ["r²SCAN single point with electric field gradients (24 atoms, 72 k-points): 24 s on 16 vCPUs (AMD EPYC).", "r²SCAN single point (24 atoms, 72 k-points): 26 s on 16 vCPUs (AMD EPYC).", "Together these used 13 vCPU-minutes."]}}